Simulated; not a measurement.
{"title": "Selective deposition: binding and first reactions of pyrrole on methylated amorphous SiO₂ (a model of SiOCH), with 2.8 Si–CH₃ and 1.4 OH per nm²", "notation": "A star marks what is bound to the surface.", "series": [{"series": "Selective deposition: pyrrole on each surface", "what_changes": "the surface"}, {"series": "Selective deposition: each inhibitor on methylated amorphous SiO₂ (a model of SiOCH), with 2.8 Si–CH₃ and 1.4 OH per nm²", "what_changes": "the inhibitor"}], "method": {"slab": "The slab was cut from a glass that the learned potential PET-MAD-S 1.6 quenched from the melt, and that r²SCAN+rVV10 relaxed to zero stress. Its lower part is held, and the cut bonds there are capped with H or OH. That potential chose which silanols to condense, and CH₃ then took the place of four of the six OH that were left. One OH lies in the open, and the other is sheltered, on a Si that also bears a CH₃. r²SCAN+rVV10 relaxed that, and found none of a learned potential's annealed forms lower. For this record DFT relaxed all but the 34 held atoms of the slab's 109 (Si₂₉C₄H₂₀O₅₆), in a periodic cell of 12.05 by 12.04 Å at 91° (1.45 nm²) that is 30 Å high.", "dft": "Plane-wave PAW DFT, with a cutoff of 540 eV (around which the plane waves fade out), the Γ point alone, Gaussian smearing of 0.01 eV and a dipole correction. Each gas is one molecule in a box, at the same cutoff. Structures were converged on r²SCAN+rVV10's own forces, to 0.03 eV/Å unless a doubt says otherwise, by our optimiser, in which a learned potential only chooses the next point. Each energy is then a single point with a search for lower electronic states, magnetic ones included. The values in HSE06-D3(BJ), optB88-vdW, rev-vdW-DF2 and ωB97M-V are such single points on r²SCAN+rVV10's structures, and not those methods' own minima or saddles.", "search_for_poses": "Poses of the whole molecule were proposed by the learned potential PET-MAD-S 1.6.0 and another learned potential, from 240 starts and by brief heating. DFT relaxed 7 of the lowest. The bound state is the lowest that stayed whole, of those and of the reactions' own starts, and a lower one may exist.", "search_for_reactions": "The sorts of reaction were chosen by rule, from the molecule's groups and the face's sites. Each was searched with the potential PET-MAD (PET-MAD-S 1.6, learned from r²SCAN without spin), with D3(BJ) added, from many docked starts at a few sites of each kind and from the lowest poses, by climbing from half-made bonds and by driving them. A second search with a learned potential proposed further paths. DFT followed the likeliest paths of the likeliest sorts, going by their tops and by how firmly their products are held. A product is its own path's, and a lower one may lie at another site. A saddle has a negative curvature in DFT, and was followed down on both sides. No barrier was searched for between the gas, the bound state and a path's own start. A lower path, or another reaction altogether, may exist.", "warnings": "The optimiser's points go through the program's interface for dynamics, which can warn of a trajectory's energy whenever the search jumps to an unrelated structure. A real change of electronic state at a given structure shows against its single point, and is then listed as a doubt.", "states": "All of these are r²SCAN+rVV10's, unless a key names another method. An atom's number is its place in the cell, and a bonded neighbour is any atom within about 1.3 times the sum of the covalent radii, which at a saddle can be a mere contact. Energies count from the surface before the step, with any arriving gas far away. An imaginary wavenumber is from DFT's curvature along a direction that the optimiser's model gave, so its size is a lower limit. A slab's gap and edges are those of the whole thin slab at its k-points, surface states and underside included, so they aren't the material's own. Where a molecule has no bound empty level, its LUMO is a state of its box. The dipole is the whole cell's, and is positive where its positive end is on top. Lists of vibrations hold the other atoms still, and so can give a smaller imaginary one. Positions are those of the molecule and the atoms that hold it, with the vacuum along +z."}, "known_errors": ["This method's transition states missed our check against measurements: r²SCAN+rVV10 put 18 of 19, mostly of small molecules on silicon and metals, lower against the gas than experiments do, and was off by 0.38 eV on average (76% of their mean size, or 3.7 decades in a rate at 250 °C), and rev-vdW-DF2 by 0.30 eV (59%). A second check judged r²SCAN+rVV10's mean errors by pass marks that we fixed beforehand. Its measurements are mostly of small molecules, and its desorptions mostly of weakly bound ones, near 200 K. The 55 free-energy barriers to desorption from metals were 22% off, mostly too high, which passes, but is no better than guessing one value for all (rev-vdW-DF2 was 30% off, mostly too low, and misses). Without Au and Ag r²SCAN+rVV10's error is 32%, which would miss. The 31 on bare oxides and graphite were 18% off, which passes (rev-vdW-DF2 was 29% off, and misses). The 20 prefactors of desorption were 1.5 decades off, mostly too high, which only just passes, but is no better than guessing one value for all. The 16 free-energy barriers to a first reaction on metals were 26% off, mostly too low, which misses (rev-vdW-DF2 was 26% off, mostly too low, and misses). The 14 free-energy barriers to a layer's decomposition on metals were 51% off, mostly too high, which misses, and is no better than guessing one value for all (rev-vdW-DF2 was 50% off, and misses). The worst was four times too high, in a perfect layer that left its fragments no free site, and 3 more layers gave no value. The 10 chances that a precursor reacts at a collision were 4.2 decades off, too high in 8, which misses, and is no better than guessing one value for all (rev-vdW-DF2 was 4.0 decades off, too high in 8, and misses). About half of those references are our estimates from the dose that saturates a face, whereas the calculation is for its best site. The 12 chances that H₂ or CH₄ reacts at a collision with a metal were 1.6 decades off, too high in 12, which passes (rev-vdW-DF2 was 1.0 decades off, too high in 10, and passes). The 43 full layers' densities were 27% off, which misses. On metals the outcome was right for 42 of 43 molecules that react on heating, and 18 of 27 that leave whole, which misses. Another 5 of its slowest cases hadn't ended. No rate was checked for a precursor of Mo, Ru or Hf, on a native oxide, or for any precursor on a layer.", "In r²SCAN+rVV10, 39 bound states moved by 0.02 eV on average (1% of the binding), and by 0.2 eV at most. The tops of 34 fastest reactions moved by 0.11 eV (11% of the barrier): four were lower by 0.1 to 0.5 eV, and three were higher, the worst by 0.8 and 1.2 eV. Once a slower reaction's top fell by 0.5 eV, which made it the fastest. Both searches share their potentials and their rules for sites, so they can miss the same path.", "Outside the rates, energies are electronic ones, extrapolated to no smearing, with no zero-point, thermal or entropy terms and no spin–orbit coupling. They hold for this slab and coverage, and the slab's size wasn't varied for this case.", "The face is one ideal slab, without steps, defects or impurities other than any that its description names, and it carries one such molecule in each cell.", "These are calculated steps on ideal slabs, and no forecast of whether or where a film grows, even where the methods agree. A rule that we built on such steps called 22 of 50 published cases of selective deposition rightly (44%), where always saying “no selectivity” gets 25.", "The SiOCH slab may not be in its lowest form. "], "doubts": ["This is one patch of 1.5 nm² of one glass, whose sites differ from each other and from other patches'. It has strained small rings, and hollows about 5 Å deep. Its methyls are all on top, where a real low-k film also has them inside, and often pores."], "binding": {"value": {"quantity": "adsorption energy, which is negative where it binds. With its sign turned it's the barrier to desorption, if none lies in the way of adsorption", "eV": {"r²SCAN+rVV10": -0.69, "HSE06-D3(BJ)": -0.75, "optB88-vdW": -0.81, "rev-vdW-DF2": -0.64, "ωB97M-V": -0.71}, "agreement": "The slab's 5 methods with dispersion agree on the sign, and span 0.17 eV, or 25% of r²SCAN+rVV10's value."}, "relaxed_poses_above_the_lowest_in_r²SCAN+rVV10_eV": "0.00, 0.00, 0.00, 0.00, 0.01, 0.05, 0.06. These are the relaxations' own energies, before any search for a lower magnetic state.", "held_by": "1 hydrogen bond between its H and the face's O", "shortest_distances_Å": {"its H to the face's O": 2.13}, "states": {"the surface alone": {"bonded_neighbours_Å": {"O76": "Si67 1.60, Si69 1.62", "H107": "O106 0.96"}, "bader_charges_e": {"O76": -1.67, "H107": 0.61}, "gap_eV": {"r²SCAN+rVV10": 6.29, "HSE06-D3(BJ)": 7.33}, "band_edges_from_the_vacuum_eV": {"r²SCAN+rVV10": {"highest_filled": -7.73, "lowest_empty": -1.43}, "HSE06-D3(BJ)": {"highest_filled": -8.57, "lowest_empty": -1.24}}, "dipole_e_Å": -0.13}, "the free molecule": {"bonded_neighbours_Å": {"C110": "H115 1.08, C114 1.37, C111 1.42", "N113": "H118 1.00, C112 1.37, C114 1.37", "H118": "N113 1.00"}, "bader_charges_e": {"C110": -0.02, "N113": -1.3, "H118": 0.42}, "homo_lumo_gap_eV": {"r²SCAN+rVV10": 5.07, "HSE06-D3(BJ)": 5.25}}, "the bound molecule": {"bonded_neighbours_Å": {"O76": "Si67 1.61, Si69 1.63", "H107": "O106 0.97", "C110": "H115 1.08, C114 1.38, C111 1.42", "N113": "H118 1.01, C114 1.36, C112 1.37", "H118": "N113 1.01"}, "bader_charges_e": {"O76": -1.68, "H107": 0.62, "C110": -0.07, "N113": -1.32, "H118": 0.47, "sum over the atoms from the gas": 0.03}, "gap_eV": {"r²SCAN+rVV10": 4.03, "HSE06-D3(BJ)": 4.69}, "dipole_e_Å": -0.17}}, "vibrations": {"method": "r²SCAN+rVV10, harmonic, with imaginary wavenumbers written as negative", "moving_atoms": "C4H5NO", "zero_point_energy_less_the_reactants_eV": 0.04, "wavenumbers_per_cm": [3596, 3269, 3253, 3249, 3230, 1562, 1499, 1448, 1415, 1307, 1178, 1167, 1100, 1070, 1033, 952, 903, 886, 881, 850, 753, 712, 688, 639, 603, 576, 341, 121, 99, 89, 74, 55, 36]}, "positions_Å": "Si67 15.58 -1.76 13.95; Si69 18.22 -0.82 14.40; O76 16.77 -1.33 14.95; O106 11.12 0.88 15.91; H107 12.06 1.13 15.96; C110 13.69 2.36 16.77; C111 14.34 2.97 15.66; C112 15.39 2.17 15.31; N113 15.41 1.10 16.17; C114 14.38 1.20 17.05; H115 12.85 2.75 17.33; H116 14.06 3.88 15.16; H117 16.12 2.25 14.52; H118 16.06 0.33 16.09; H119 14.23 0.45 17.82"}, "reactions": [{"sort": "condensation of its N–H with the face's O–H group", "equation": "OH* + pyrrole → NC₄H₄* + H₂O", "reacting_bonds": {"where_the_path's_search_began": "in place of an OH bonded to one Si, with the molecule's hydrogen going straight to the OH", "bonds_to_form": ["H118–O106", "Si71–N113"], "bonds_to_break": ["N113–H118", "Si71–O106"]}, "outcome": "One saddle was found on the path.", "values": [{"quantity": "barrier, from the bound molecule to the highest saddle", "eV": {"r²SCAN+rVV10": 2.01, "HSE06-D3(BJ)": 2.08, "optB88-vdW": 2.05, "rev-vdW-DF2": 1.95, "ωB97M-V": 2.09}, "agreement": "The slab's 5 methods with dispersion span 0.14 eV, or 7% of r²SCAN+rVV10's value."}, {"quantity": "energy of the highest saddle, from the reactants apart", "eV": {"r²SCAN+rVV10": 1.31, "HSE06-D3(BJ)": 1.33, "optB88-vdW": 1.24, "rev-vdW-DF2": 1.31, "ωB97M-V": 1.38}, "agreement": "The slab's 5 methods with dispersion agree on the sign, and span 0.14 eV, or 11% of r²SCAN+rVV10's value."}, {"quantity": "reaction energy with all the products on the surface, from the reactants apart", "eV": {"r²SCAN+rVV10": 0.01, "HSE06-D3(BJ)": -0.04, "optB88-vdW": -0.11, "rev-vdW-DF2": 0.04, "ωB97M-V": -0.04}, "agreement": "The slab's 5 methods with dispersion disagree on the sign, and span 0.15 eV."}, {"quantity": "reaction energy with the by-product in the gas, from the reactants apart", "eV": {"r²SCAN+rVV10": 0.39, "HSE06-D3(BJ)": 0.3, "optB88-vdW": 0.28, "rev-vdW-DF2": 0.37, "ωB97M-V": 0.32}, "agreement": "The slab's 5 methods with dispersion agree on the sign, and span 0.11 eV, or 28% of r²SCAN+rVV10's value."}, {"quantity": "desorption energy of the by-product, which includes the surface's relaxation afterwards, with no barrier searched for", "eV": {"r²SCAN+rVV10": 0.38, "HSE06-D3(BJ)": 0.34, "optB88-vdW": 0.4, "rev-vdW-DF2": 0.33, "ωB97M-V": 0.36}, "agreement": "The slab's 5 methods with dispersion agree on the sign, and span 0.07 eV, or 18% of r²SCAN+rVV10's value."}], "states": [{"state": "the path's start", "is": "a minimum", "energy_eV": -0.46, "lengths_Å": {"H118–O106": 2.1, "Si71–N113": 3.68, "N113–H118": 1.01, "Si71–O106": 1.63}, "bonded_neighbours_Å": {"Si71": "O78 1.61, O65 1.62, O106 1.63, O66 1.63", "O106": "H107 0.96, Si71 1.63", "N113": "H118 1.01, C112 1.37, C114 1.37", "H118": "N113 1.01"}, "bader_charges_e": {"Si71": 3.35, "O106": -1.43, "N113": -1.32, "H118": 0.46, "sum over the atoms from the gas": 0.0}, "gap_eV": {"r²SCAN+rVV10": 3.67, "HSE06-D3(BJ)": 4.32}, "dipole_e_Å": -0.3}, {"state": "the saddle", "is": "a saddle", "energy_eV": 1.31, "lengths_Å": {"H118–O106": 1.13, "Si71–N113": 2.03, "N113–H118": 1.39, "Si71–O106": 1.79}, "angles_deg": {"N113–H118–O106": 129, "Si71–O106–H118": 85, "H118–N113–Si71": 70, "O106–Si71–N113": 73}, "imaginary_wavenumber_per_cm": 1003, "bonded_neighbours_Å": {"Si71": "O78 1.62, O66 1.66, O65 1.67, O106 1.79, N113 2.03", "O106": "H107 0.96, H118 1.13, Si71 1.79", "N113": "C112 1.40, C114 1.40, Si71 2.03", "H118": "O106 1.13"}, "bader_charges_e": {"Si71": 3.34, "O106": -1.34, "N113": -1.47, "H118": 0.6}, "gap_eV": {"r²SCAN+rVV10": 4.01, "HSE06-D3(BJ)": 4.64}, "dipole_e_Å": -0.05}, {"state": "the path's end", "is": "a minimum", "energy_eV": 0.01, "lengths_Å": {"H118–O106": 0.97, "Si71–N113": 1.73, "N113–H118": 2.85, "Si71–O106": 4.33}, "bonded_neighbours_Å": {"Si71": "O78 1.61, O65 1.61, O66 1.64, N113 1.73", "O106": "H107 0.96, H118 0.97", "N113": "C114 1.38, C112 1.38, Si71 1.73", "H118": "O106 0.97"}, "bader_charges_e": {"Si71": 3.33, "O106": -1.17, "N113": -1.64, "H118": 0.58}, "gap_eV": {"r²SCAN+rVV10": 4.2, "HSE06-D3(BJ)": 4.87}, "dipole_e_Å": -0.2}, {"state": "the surface after the step", "is": "a minimum", "lengths_Å": {"Si71–N113": 1.72}, "bonded_neighbours_Å": {"Si71": "O78 1.61, O65 1.62, O66 1.64, N113 1.72", "N113": "C114 1.39, C112 1.39, Si71 1.72"}, "bader_charges_e": {"Si71": 3.33, "N113": -1.65}, "gap_eV": {"r²SCAN+rVV10": 3.98, "HSE06-D3(BJ)": 4.64}, "band_edges_from_the_vacuum_eV": {"r²SCAN+rVV10": {"highest_filled": -5.46, "lowest_empty": -1.48}, "HSE06-D3(BJ)": {"highest_filled": -5.92, "lowest_empty": -1.28}}, "dipole_e_Å": -0.21}, {"state": "the leaving gas", "is": "a molecule of H₂O", "lengths_Å": {"H118–O106": 0.96}, "bonded_neighbours_Å": {"O106": "H118 0.96, H107 0.96", "H118": "O106 0.96"}, "bader_charges_e": {"O106": -1.13, "H118": 0.57}, "homo_lumo_gap_eV": {"r²SCAN+rVV10": 7.22, "HSE06-D3(BJ)": 7.97}}], "vibrations_at_its_top": {"method": "r²SCAN+rVV10, harmonic, with imaginary wavenumbers written as negative", "moving_atoms": "C4H6NOSi", "zero_point_energy_less_the_reactants_eV": -0.08, "wavenumbers_per_cm": [3780, 3277, 3251, 3232, 3218, 1988, 1567, 1491, 1423, 1303, 1256, 1191, 1176, 1087, 1085, 1040, 938, 896, 882, 873, 853, 786, 744, 722, 699, 665, 618, 534, 521, 398, 343, 247, 215, 145, 137, 100, 68, 57, -1004]}, "positions_Å": {"the saddle": "O65 10.71 1.69 13.44; O66 10.63 -0.82 13.92; Si71 10.26 0.63 14.65; O78 8.77 1.23 14.88; O106 11.59 1.27 15.66; H107 12.45 1.49 15.28; C110 9.23 -0.92 18.40; C111 9.89 -2.07 17.86; C112 10.44 -1.69 16.67; N113 10.17 -0.35 16.43; C114 9.41 0.10 17.51; H115 8.70 -0.87 19.33; H116 9.95 -3.05 18.29; H117 10.99 -2.28 15.95; H118 11.32 0.43 16.38; H119 9.08 1.12 17.56", "the surface after the step": "O65 10.74 1.82 13.42; O66 10.58 -0.79 13.87; Si71 10.29 0.69 14.49; O78 8.77 1.05 14.87; C110 11.98 1.59 17.90; C111 13.01 0.83 17.28; C112 12.53 0.38 16.08; N113 11.23 0.83 15.93; C114 10.91 1.58 17.05; H115 12.02 2.07 18.86; H116 14.00 0.63 17.68; H117 13.00 -0.23 15.33; H119 9.93 2.03 17.14"}}, {"sort": "scission of its N–H bond", "equation": "pyrrole → NC₄H₄* + H*, by N–H scission, opening one of the face's Si–O bonds", "reacting_bonds": {"where_the_path's_search_began": "with the molecule's H brought to an O atom bonded to two Si, and its N to a Si atom bonded to four O, across the bond between those", "bonds_to_form": ["H118–O80", "N113–Si75"], "bonds_to_break": ["N113–H118", "O80–Si75"]}, "outcome": "Two saddles were found on the path.", "values": [{"quantity": "barrier, from the bound molecule to the highest saddle", "eV": {"r²SCAN+rVV10": 2.12, "HSE06-D3(BJ)": 2.17, "optB88-vdW": 2.13, "rev-vdW-DF2": 2.03, "ωB97M-V": 2.23}, "agreement": "The slab's 5 methods with dispersion span 0.20 eV, or 9% of r²SCAN+rVV10's value."}, {"quantity": "energy of the highest saddle, from the reactants apart", "eV": {"r²SCAN+rVV10": 1.43, "HSE06-D3(BJ)": 1.42, "optB88-vdW": 1.32, "rev-vdW-DF2": 1.39, "ωB97M-V": 1.52}, "agreement": "The slab's 5 methods with dispersion agree on the sign, and span 0.20 eV, or 14% of r²SCAN+rVV10's value."}, {"quantity": "reaction energy with all the products on the surface, from the reactants apart", "eV": {"r²SCAN+rVV10": 1.09, "HSE06-D3(BJ)": 1.08, "optB88-vdW": 1.0, "rev-vdW-DF2": 1.12, "ωB97M-V": 1.06}, "agreement": "The slab's 5 methods with dispersion agree on the sign, and span 0.12 eV, or 11% of r²SCAN+rVV10's value."}], "states": [{"state": "saddle 1", "is": "a saddle", "energy_eV": 1.43, "lengths_Å": {"H118–O80": 1.15, "N113–Si75": 1.99, "N113–H118": 1.35, "O80–Si75": 1.81}, "angles_deg": {"N113–H118–O80": 133, "Si75–O80–H118": 81, "H118–N113–Si75": 70, "O80–Si75–N113": 74}, "imaginary_wavenumber_per_cm": 957, "bonded_neighbours_Å": {"Si75": "O73 1.63, O89 1.66, O64 1.68, O80 1.81, N113 1.99", "O80": "H118 1.15, Si79 1.68, Si75 1.81", "N113": "H118 1.35, C114 1.40, C112 1.40, Si75 1.99", "H118": "O80 1.15, N113 1.35"}, "bader_charges_e": {"Si75": 3.33, "O80": -1.56, "N113": -1.48, "H118": 0.59, "sum over the atoms from the gas": -0.09}, "gap_eV": {"r²SCAN+rVV10": 4.23, "HSE06-D3(BJ)": 4.88}, "dipole_e_Å": -0.03}, {"state": "the path's end", "is": "a minimum", "energy_eV": 1.09, "lengths_Å": {"H118–O80": 0.96, "N113–Si75": 1.76, "N113–H118": 2.14, "O80–Si75": 3.05}, "bonded_neighbours_Å": {"Si75": "O73 1.59, O64 1.62, O89 1.64, N113 1.76", "O80": "H118 0.96, Si79 1.63", "N113": "C114 1.38, C112 1.39, Si75 1.76", "H118": "O80 0.96"}, "bader_charges_e": {"Si75": 3.32, "O80": -1.45, "N113": -1.62, "H118": 0.61, "sum over the atoms from the gas": -0.18}, "gap_eV": {"r²SCAN+rVV10": 4.34, "HSE06-D3(BJ)": 5.0}, "dipole_e_Å": -0.18}]}], "rates": {"about": "Rates are by transition-state theory, from each named method's energies on r²SCAN+rVV10's structures, with a value for each temperature. The spread is the range of the methods' logarithms. rev-vdW-DF2 and optB88-vdW are close kin, so their agreement shows little. Gases are ideal, with their translation, rigid rotation, symmetry number and spin. Calculated vibrations are r²SCAN+rVV10's harmonic ones, of the whole molecule and of the surface's light atoms that it engages. A small imaginary one counts as real, and any under 50 cm⁻¹ is raised to that. Estimated vibrations come from a rule of ours, which turns a gas's rigid motions into soft vibrations and is fitted to calculated ones, so their prefactors are only typical ones. On 919 calculated states, most of them outside that fit, it misses the free energy's thermal part by 12% on average (about 13-fold in a rate at 280 °C), and by far more with bulky ligands, so it's shifted to match a like calculated state where there is one. Every site is taken to cover 0.2 nm², to match the calculated one, to ignore its neighbours and to trap each molecule that strikes it while it's empty. Desorption follows from that by detailed balance. “At once” marks a constant over kT/h, about 10¹³ s⁻¹, where this theory fails and no spread is given. A reaction's rate is how fast an unreacted site is converted for good, if that were its only reaction. A product can fall back until its by-product leaves, or until a further step uses it up, which is assumed to take a second. Only the time that a site spends unreacted is counted, so a rate can exceed that step's. The rate includes the wait for a molecule, so it can't exceed the collisions, and methods that all reach that limit may still differ on the barrier. Tunnelling, other conformers and a weakly bound molecule's free gliding are left out, so the spread isn't the whole error. These are single steps on an ideal face, and not rates of growth.", "celsius": [150, 250, 350, 450], "gas_pressure_Pa": 10, "log10_collisions_with_a_site_per_second": [4.5, 4.4, 4.4, 4.4], "the_whole_molecule": {"vibrations": "calculated", "entropy_of_adsorption_J_per_mol_K_at_250_C_and_1_bar": -151, "desorption": {"log10_prefactor_per_second_at_250_C": 16.1, "arrhenius_activation_energy_eV_at_250_C": {"r²SCAN+rVV10": 0.58, "rev-vdW-DF2": 0.52, "optB88-vdW": 0.69, "HSE06-D3(BJ)": 0.63, "ωB97M-V": 0.6}, "log10_rate_constant_per_second": {"r²SCAN+rVV10": [9.2, 10.6, 11.5, 12.1], "rev-vdW-DF2": [9.9, 11.1, 11.9, 12.5], "optB88-vdW": [7.9, 9.5, 10.5, 11.3], "HSE06-D3(BJ)": [8.6, 10.1, 11.0, 11.7], "ωB97M-V": [9.0, 10.4, 11.3, 11.9], "spread": [2.0, 1.6, 1.4, 1.2]}}, "log10_share_of_sites_taken_if_it_did_not_react": {"r²SCAN+rVV10": [-4.7, -6.1, -7.0, -7.7], "rev-vdW-DF2": [-5.4, -6.7, -7.5, -8.1], "optB88-vdW": [-3.4, -5.0, -6.1, -6.9], "HSE06-D3(BJ)": [-4.1, -5.6, -6.6, -7.3], "ωB97M-V": [-4.5, -5.9, -6.9, -7.6], "spread": [2.0, 1.7, 1.4, 1.2]}}, "reactions": [{"equation": "OH* + pyrrole → NC₄H₄* + H₂O", "vibrations": "calculated", "over_its_transition_state_from_the_bound_molecule": {"log10_prefactor_per_second_at_250_C": 11.7, "arrhenius_activation_energy_eV_at_250_C": {"r²SCAN+rVV10": 1.89, "rev-vdW-DF2": 1.82, "optB88-vdW": 1.93, "HSE06-D3(BJ)": 1.96, "ωB97M-V": 1.97}, "log10_rate_constant_per_second": {"r²SCAN+rVV10": [-10.7, -6.4, -3.5, -1.4], "rev-vdW-DF2": [-10.0, -5.8, -3.0, -1.0], "optB88-vdW": [-11.2, -6.8, -3.8, -1.7], "HSE06-D3(BJ)": [-11.6, -7.1, -4.1, -1.9], "ωB97M-V": [-11.7, -7.2, -4.2, -2.0], "spread": [1.7, 1.4, 1.2, 1.0]}}, "log10_reverse_rate_constant_per_second": {"r²SCAN+rVV10": [-3.5, -0.8, 1.1, 2.4], "rev-vdW-DF2": [-3.1, -0.4, 1.4, 2.6], "optB88-vdW": [-4.1, -1.2, 0.7, 2.1], "HSE06-D3(BJ)": [-4.2, -1.4, 0.6, 2.0], "ωB97M-V": [-4.8, -1.9, 0.2, 1.6], "spread": [1.7, 1.5, 1.2, 1.0]}, "desorption_of_its_by_product": {"log10_prefactor_per_second_at_250_C": 14.6, "arrhenius_activation_energy_eV_at_250_C": {"r²SCAN+rVV10": 0.27, "rev-vdW-DF2": 0.22, "optB88-vdW": 0.29, "HSE06-D3(BJ)": 0.22, "ωB97M-V": 0.25}, "log10_rate_constant_per_second": {"r²SCAN+rVV10": [11.4, 12.0, 12.4, 12.7], "rev-vdW-DF2": [12.0, 12.5, 12.8, 13.1], "optB88-vdW": [11.2, 11.9, 12.3, 12.6], "HSE06-D3(BJ)": [11.9, 12.5, 12.8, 13.0], "ωB97M-V": [11.6, 12.2, 12.6, 12.8], "spread": [0.8, 0.6, 0.5, 0.5]}}, "log10_chance_that_a_colliding_molecule_reacts_before_it_leaves": {"r²SCAN+rVV10": [-20.0, -17.0, -15.0, -13.5], "rev-vdW-DF2": [-19.9, -17.0, -14.9, -13.4], "optB88-vdW": [-19.1, -16.3, -14.4, -13.0], "HSE06-D3(BJ)": [-20.2, -17.2, -15.1, -13.6], "ωB97M-V": [-20.7, -17.6, -15.5, -13.9], "spread": [1.6, 1.3, 1.1, 0.9]}, "log10_rate_per_site_per_second_if_it_were_the_only_reaction": {"r²SCAN+rVV10": [-15.5, -12.6, -10.6, -9.1], "rev-vdW-DF2": [-15.4, -12.5, -10.5, -9.0], "optB88-vdW": [-14.6, -11.8, -10.0, -8.6], "HSE06-D3(BJ)": [-15.7, -12.7, -10.7, -9.2], "ωB97M-V": [-16.2, -13.2, -11.1, -9.5], "spread": [1.6, 1.4, 1.1, 0.9]}}, {"equation": "pyrrole → NC₄H₄* + H*, by N–H scission, opening one of the face's Si–O bonds", "note": "By r²SCAN+rVV10 at 150 °C its product mostly falls back, so its rate rests on the assumed further step, and would be higher if that is quicker.", "vibrations": "calculated and estimated", "over_its_transition_state_from_the_bound_molecule": {"log10_prefactor_per_second_at_250_C": 11.7, "log10_rate_constant_per_second": {"r²SCAN+rVV10": [-12.1, -7.6, -4.5, -2.2], "rev-vdW-DF2": [-11.0, -6.6, -3.7, -1.6], "optB88-vdW": [-12.2, -7.6, -4.5, -2.3], "HSE06-D3(BJ)": [-12.7, -8.0, -4.8, -2.5], "ωB97M-V": [-13.4, -8.6, -5.4, -3.0], "spread": [2.4, 2.0, 1.7, 1.4]}}, "log10_rate_per_site_per_second_if_it_were_the_only_reaction": {"r²SCAN+rVV10": [-26.1, -23.7, -22.0, -20.8], "rev-vdW-DF2": [-26.5, -24.0, -22.3, -21.1], "optB88-vdW": [-25.1, -22.8, -21.3, -20.2], "HSE06-D3(BJ)": [-26.1, -23.6, -22.0, -20.8], "ωB97M-V": [-25.7, -23.4, -21.8, -20.6], "spread": [1.4, 1.2, 1.0, 0.9]}}]}, "run_times": ["placing of the adsorbate's starts, by geometry alone: 3 s on 4 vCPUs (Intel Xeon).", "relaxations with a learned potential, and not DFT, 2 runs (119 atoms): 2 to 51 s each on one shared H100.", "anneals by molecular dynamics, and relaxations with a learned potential, and not DFT, 3 runs (116 to 119 atoms): 12 to 76 s each on one shared H100.", "search for poses with the learned potential PET-MAD-S 1.6.0 and D3 (119 atoms): 1,164 s on 16 vCPUs (Intel Xeon).", "r²SCAN+rVV10 relaxation, with the learned potential PET-MAD choosing the steps, 12 runs (109 to 119 atoms): 35 to 126 s each on 16 vCPUs (AMD EPYC).", "r²SCAN+rVV10 single point, with a search for lower electronic states, 14 runs (109 to 119 atoms): 43 to 133 s each on 16 vCPUs (AMD EPYC).", "r²SCAN+rVV10 relaxation of a molecule in the DFT code, with the learned potential PET-MAD choosing the steps, 2 runs (3 to 10 atoms): 15 to 19 s each on 8 vCPUs (AMD EPYC).", "r²SCAN+rVV10 single point of a molecule in the DFT code, with a search for lower electronic states, 2 runs (3 to 10 atoms): 13 to 22 s each on 8 vCPUs (AMD EPYC).", "search for the step's paths with the learned potential PET-MAD and D3(BJ), 2 runs (119 atoms): 3,769 to 5,256 s each on 16 vCPUs (AMD EPYC).", "first guesses at the step's saddles with the learned potential PET-MAD and D3(BJ), 2 runs (119 atoms): 367 to 424 s each on 16 vCPUs (AMD EPYC).", "searches for saddles and their ends with a learned potential, and not DFT, 6 runs (119 atoms): 25 to 227 s each on one shared H100.", "turning groups about their bonds, with no energies, 2 runs: 2 s each on 4 vCPUs (Intel Xeon).", "checks of the proposed structures with the learned potential PET-MAD and D3(BJ), 2 runs (119 atoms): 134 to 196 s each on 8 vCPUs (Intel Xeon).", "r²SCAN+rVV10 search for saddles and their ends in the DFT code, with the learned potential PET-MAD choosing the steps, 2 runs (119 atoms): 1,007 to 1,731 s each on 16 vCPUs (AMD EPYC).", "rev-vdW-DF2 single point of a molecule in the DFT code, with a search for lower electronic states, 2 runs (3 to 10 atoms): 11 to 23 s each on 8 vCPUs (AMD EPYC).", "optB88-vdW single point of a molecule in the DFT code, with a search for lower electronic states, 2 runs (3 to 10 atoms): 11 to 16 s each on 8 vCPUs (AMD EPYC).", "HSE06-D3(BJ) single point of a molecule in the DFT code, with a search for lower electronic states, 2 runs (3 to 10 atoms): 12 to 21 s each on 8 vCPUs (AMD EPYC).", "ωB97M-V single point of a molecule in the DFT code, with a search for lower electronic states, 2 runs (3 to 10 atoms): 31 to 70 s each on 8 vCPUs (AMD EPYC).", "rev-vdW-DF2 single point, with a search for lower electronic states, 2 runs (109 to 119 atoms): 36 to 59 s each on 16 vCPUs (AMD EPYC).", "optB88-vdW single point, with a search for lower electronic states, 2 runs (109 to 119 atoms): 33 to 60 s each on 16 vCPUs (AMD EPYC).", "HSE06-D3(BJ) single point, with a search for lower electronic states, 2 runs (109 to 119 atoms): 13 to 15 s each on one H200.", "ωB97M-V single point, with a search for lower electronic states, 2 runs (109 to 119 atoms): 30 to 31 s each on one H200.", "rev-vdW-DF2 single points on 4 structures in the DFT code, with a search for lower electronic states, 2 runs (119 atoms): 274 to 279 s each on 16 vCPUs (AMD EPYC).", "optB88-vdW single points on 4 structures in the DFT code, with a search for lower electronic states, 2 runs (119 atoms): 227 to 242 s each on 16 vCPUs (AMD EPYC).", "HSE06-D3(BJ) single points on 4 structures in the DFT code, with a search for lower electronic states, 2 runs (119 atoms): 51 to 71 s each on one H200.", "ωB97M-V single points on 4 structures in the DFT code, with a search for lower electronic states (119 atoms): 97 s on one H200.", "ωB97M-V single points on 4 structures in the DFT code, with a search for lower electronic states (119 atoms): 122 s on one H100.", "r²SCAN+rVV10 force constants by finite differences in the DFT code, 6 runs (109 to 119 atoms): 85 to 1,949 s each on 16 vCPUs (AMD EPYC, Intel Xeon).", "r²SCAN+rVV10 force constants by finite differences in the DFT code, 2 runs (3 to 10 atoms): 43 to 248 s each on 8 vCPUs (AMD EPYC)."]}